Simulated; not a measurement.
{"material": "amorphous B₂Sr₂O₅ on GaN", "family": "amorphous insulators on GaN and silicon carbide", "design": {"channel": "GaN", "host": "Sr", "guest": "B", "share": 0.5, "nitrogen": 0}, "what": "one periodic stack of amorphous B₂Sr₂O₅ and GaN(0001), with two interfaces", "formula": "Ga120Sr26B26H18N120O74", "method": "Quenched from the melt with the learned potential PET-MAD, and partly relaxed in r²SCAN with the channel's inner planes held. The barriers use this stack's line-up, HSE06 edges for the channel, and dielectric-dependent PBE0 edges for the vibrating glass. The channel is two mirrored halves, whose backs are capped with hydrogen and face each other across a gap.", "check_against_measurements": {"summary": "Barriers for holes were compared with 18 photoemission values from three groups, mostly of simple oxides on GaN. A change of insulator within one group's values was 0.63 eV off, against 1.03 eV for predicting no change, but among the metal oxides alone it was hardly better than predicting no change. Barriers for electrons failed the same check (1.6 eV off, no better than no change), and oxynitrides, the interface's own dipole and the other properties are unchecked.", "properties": {"barrier for holes": {"bar": "missed, with an error in a change of 0.63 eV, where 0.5 was allowed and predicting no change gives 1.03", "least_change_taken_as_resolved": "0.65 eV"}}, "failed": {"barrier for electrons": "an error in a change of 1.63 eV, against a bar of 0.50 and 1.60 for predicting no change"}}, "known_limit": "Against 12 measured cases on GaN and SiC, ten of this method's conduction edges were within about 0.8 eV, as often high as low. MgO's was about 3 eV too low, and that of an oxide of Al and Ti 1.5 eV too high. So a change in the barrier for electrons between insulators was no better than predicting none.", "caveats": ["By our own rule, a cell is partly crystallised if its cations' strongest Bragg peak is over half a perfect crystal's. Glassy ones have 0.15 to 0.4 of it, and some lie between.", "The hybrid's gaps of these glasses can miss those of real films by about 2 eV either way. Silica's is 9.9 eV against a measured 8.9 (Afanas'ev and Stesmans, 2000), and MgO's barriers on GaN are 2.3 eV for holes and 0.1 for electrons, against a measured 1.2 and 2.8 (Supardan and colleagues, 2019)."], "quench_ps": 13.8, "partly_crystallised": false, "strongest_bragg_peak_of_the_cations": 0.125, "barriers_ev": {"electrons": 2.417, "holes": 1.16}, "r2scan_gap_at_one_k_point_ev": 1.902, "largest_force_left_ev_angstrom": 0.102, "structure_from_learned_potential": {"lattice_angstrom": [[9.567, 5.524, 0.0], [-9.567, 5.524, 0.0], [0.0, 0.0, 50.386]], "sites_fractional": [["Ga", 0.9981, 0.5002, 0.5559], ["Ga", 0.168, 0.8311, 0.556], ["Ga", 0.0006, 0.0023, 0.5573], ["Ga", 0.1681, 0.333, 0.55], ["Ga", 0.333, 0.6669, 0.5553], ["Ga", 0.3389, 0.1657, 0.5608], ["Ga", 0.4979, 0.4933, 0.5574], ["Ga", 0.6635, 0.8246, 0.557], ["Ga", 0.5036, 0.9998, 0.5575], ["Ga", 0.6759, 0.3335, 0.5584], ["Ga", 0.8304, 0.6681, 0.5554], ["Ga", 0.831, 0.1596, 0.5565], ["N", 0.1659, 0.6648, 0.5425], ["N", 0.3337, 0.9988, 0.5449], ["N", 0.1711, 0.1665, 0.5447], ["N", 0.3333, 0.5003, 0.5433], ["N", 0.5009, 0.83, 0.5441], ["N", 0.5036, 0.3283, 0.5451], ["N", 0.6609, 0.6602, 0.543], ["N", 0.8308, 0.9931, 0.5442], ["N", 0.6709, 0.1662, 0.5438], ["N", 0.8365, 0.5045, 0.5437], ["N", 0.0029, 0.8368, 0.5449], ["N", 0.9983, 0.3313, 0.5445], ["Ga", 0.1666, 0.6668, 0.5046], ["Ga", 0.334, 0.0005, 0.5061], ["Ga", 0.1681, 0.1646, 0.5051], ["Ga", 0.3356, 0.502, 0.5044], ["Ga", 0.5008, 0.8337, 0.5054], ["Ga", 0.5006, 0.332, 0.5064], ["Ga", 0.6655, 0.6659, 0.505], ["Ga", 0.8325, 0.9985, 0.5054], ["Ga", 0.6667, 0.1668, 0.5055], ["Ga", 0.8328, 0.5001, 0.5052], ["Ga", 0.0006, 0.8337, 0.5055], ["Ga", 0.9981, 0.3331, 0.5046], ["N", 0.0, 0.5, 0.4926], ["N", 0.1667, 0.8333, 0.4926], ["N", 0.0, 0.0, 0.4926], ["N", 0.1667, 0.3333, 0.4926], ["N", 0.3333, 0.6667, 0.4926], ["N", 0.3333, 0.1667, 0.4926], ["N", 0.5, 0.5, 0.4926], ["N", 0.6667, 0.8333, 0.4926], ["N", 0.5, 0.0, 0.4926], ["N", 0.6667, 0.3333, 0.4926], ["N", 0.8333, 0.6667, 0.4926], ["N", 0.8333, 0.1667, 0.4926], ["Ga", 0.0, 0.5, 0.4538], ["Ga", 0.1667, 0.8333, 0.4538], ["Ga", 0.0, 0.0, 0.4538], ["Ga", 0.1667, 0.3333, 0.4538], ["Ga", 0.3333, 0.6667, 0.4538], ["Ga", 0.3333, 0.1667, 0.4538], ["Ga", 0.5, 0.5, 0.4538], ["Ga", 0.6667, 0.8333, 0.4538], ["Ga", 0.5, 0.0, 0.4538], ["Ga", 0.6667, 0.3333, 0.4538], ["Ga", 0.8333, 0.6667, 0.4538], ["Ga", 0.8333, 0.1667, 0.4538], ["N", 0.1667, 0.6667, 0.4411], ["N", 0.3333, 1.0, 0.4411], ["N", 0.1667, 0.1667, 0.4411], ["N", 0.3333, 0.5, 0.4411], ["N", 0.5, 0.8333, 0.4411], ["N", 0.5, 0.3333, 0.4411], ["N", 0.6667, 0.6667, 0.4411], ["N", 0.8333, 1.0, 0.4411], ["N", 0.6667, 0.1667, 0.4411], ["N", 0.8333, 0.5, 0.4411], ["N", 0.0, 0.8333, 0.4411], ["N", 1.0, 0.3333, 0.4411], ["Ga", 0.1667, 0.6667, 0.4022], ["Ga", 0.3333, 1.0, 0.4022], ["Ga", 0.1667, 0.1667, 0.4022], ["Ga", 0.3333, 0.5, 0.4022], ["Ga", 0.5, 0.8333, 0.4022], ["Ga", 0.5, 0.3333, 0.4022], ["Ga", 0.6667, 0.6667, 0.4022], ["Ga", 0.8333, 1.0, 0.4022], ["Ga", 0.6667, 0.1667, 0.4022], ["Ga", 0.8333, 0.5, 0.4022], ["Ga", 0.0, 0.8333, 0.4022], ["Ga", 1.0, 0.3333, 0.4022], ["N", 0.0, 0.5, 0.3895], ["N", 0.1667, 0.8333, 0.3895], ["N", 0.0, 0.0, 0.3895], ["N", 0.1667, 0.3333, 0.3895], ["N", 0.3333, 0.6667, 0.3895], ["N", 0.3333, 0.1667, 0.3895], ["N", 0.5, 0.5, 0.3895], ["N", 0.6667, 0.8333, 0.3895], ["N", 0.5, 0.0, 0.3895], ["N", 0.6667, 0.3333, 0.3895], ["N", 0.8333, 0.6667, 0.3895], ["N", 0.8333, 0.1667, 0.3895], ["Ga", 0.0, 0.5, 0.3507], ["Ga", 0.1667, 0.8333, 0.3507], ["Ga", 0.0, 0.0, 0.3507], ["Ga", 0.1667, 0.3333, 0.3507], ["Ga", 0.3333, 0.6667, 0.3507], ["Ga", 0.3333, 0.1667, 0.3507], ["Ga", 0.5, 0.5, 0.3507], ["Ga", 0.6667, 0.8333, 0.3507], ["Ga", 0.5, 0.0, 0.3507], ["Ga", 0.6667, 0.3333, 0.3507], ["Ga", 0.8333, 0.6667, 0.3507], ["Ga", 0.8333, 0.1667, 0.3507], ["N", 0.1667, 0.6667, 0.338], ["N", 0.3333, 1.0, 0.338], ["N", 0.1667, 0.1667, 0.338], ["N", 0.3333, 0.5, 0.338], ["N", 0.5, 0.8333, 0.338], ["N", 0.5, 0.3333, 0.338], ["N", 0.6667, 0.6667, 0.338], ["N", 0.8333, 1.0, 0.338], ["N", 0.6667, 0.1667, 0.338], ["N", 0.8333, 0.5, 0.338], ["N", 0.0, 0.8333, 0.338], ["N", 1.0, 0.3333, 0.338], ["H", 0.3333, 1.0, 0.3177], ["H", 0.1667, 0.1667, 0.3177], ["H", 0.3333, 0.5, 0.3177], ["H", 0.5, 0.8333, 0.3177], ["H", 0.6667, 0.6667, 0.3177], ["H", 0.6667, 0.1667, 0.3177], ["H", 0.8333, 0.5, 0.3177], ["H", 0.0, 0.8333, 0.3177], ["H", 1.0, 0.3333, 0.3177], ["Ga", 0.9957, 0.4982, 0.0016], ["Ga", 0.1615, 0.8315, 0.0003], ["Ga", 0.9969, 0.993, 0.0015], ["Ga", 0.1632, 0.3355, 0.0005], ["Ga", 0.3317, 0.6662, 0.0004], ["Ga", 0.3318, 0.1671, 0.998], ["Ga", 0.5023, 0.5017, 0.0013], ["Ga", 0.6694, 0.8323, 0.9953], ["Ga", 0.5005, 0.0027, 0.9998], ["Ga", 0.6661, 0.3331, 0.0008], ["Ga", 0.8266, 0.6634, 0.0015], ["Ga", 0.8303, 0.1656, 0.0015], ["N", 0.166, 0.6675, 0.0128], ["N", 0.3316, 0.0001, 0.0117], ["N", 0.1643, 0.1672, 0.0117], ["N", 0.3328, 0.5, 0.0125], ["N", 0.5, 0.8333, 0.0105], ["N", 0.4977, 0.3305, 0.0125], ["N", 0.6646, 0.6702, 0.0137], ["N", 0.8325, 0.9992, 0.012], ["N", 0.6647, 0.1659, 0.0143], ["N", 0.8312, 0.4984, 0.0136], ["N", 0.9951, 0.8274, 0.014], ["N", 0.9963, 0.3316, 0.0138], ["Ga", 0.1669, 0.6673, 0.0516], ["Ga", 0.3337, 0.0006, 0.0509], ["Ga", 0.1669, 0.167, 0.051], ["Ga", 0.3336, 0.5001, 0.0515], ["Ga", 0.5013, 0.8337, 0.0504], ["Ga", 0.4996, 0.3324, 0.0513], ["Ga", 0.6667, 0.6682, 0.0516], ["Ga", 0.8324, 0.999, 0.051], ["Ga", 0.6665, 0.1667, 0.0522], ["Ga", 0.8329, 0.4997, 0.052], ["Ga", 0.9993, 0.8322, 0.0521], ["Ga", 0.9993, 0.3327, 0.0521], ["N", 0.0, 0.5, 0.0642], ["N", 0.1667, 0.8333, 0.0642], ["N", 0.0, 0.0, 0.0642], ["N", 0.1667, 0.3333, 0.0642], ["N", 0.3333, 0.6667, 0.0642], ["N", 0.3333, 0.1667, 0.0642], ["N", 0.5, 0.5, 0.0642], ["N", 0.6667, 0.8333, 0.0642], ["N", 0.5, 0.0, 0.0642], ["N", 0.6667, 0.3333, 0.0642], ["N", 0.8333, 0.6667, 0.0642], ["N", 0.8333, 0.1667, 0.0642], ["Ga", 0.0, 0.5, 0.1031], ["Ga", 0.1667, 0.8333, 0.1031], ["Ga", 0.0, 0.0, 0.1031], ["Ga", 0.1667, 0.3333, 0.1031], ["Ga", 0.3333, 0.6667, 0.1031], ["Ga", 0.3333, 0.1667, 0.1031], ["Ga", 0.5, 0.5, 0.1031], ["Ga", 0.6667, 0.8333, 0.1031], ["Ga", 0.5, 0.0, 0.1031], ["Ga", 0.6667, 0.3333, 0.1031], ["Ga", 0.8333, 0.6667, 0.1031], ["Ga", 0.8333, 0.1667, 0.1031], ["N", 0.1667, 0.6667, 0.1158], ["N", 0.3333, 1.0, 0.1158], ["N", 0.1667, 0.1667, 0.1158], ["N", 0.3333, 0.5, 0.1158], ["N", 0.5, 0.8333, 0.1158], ["N", 0.5, 0.3333, 0.1158], ["N", 0.6667, 0.6667, 0.1158], ["N", 0.8333, 1.0, 0.1158], ["N", 0.6667, 0.1667, 0.1158], ["N", 0.8333, 0.5, 0.1158], ["N", 0.0, 0.8333, 0.1158], ["N", 1.0, 0.3333, 0.1158], ["Ga", 0.1667, 0.6667, 0.1546], ["Ga", 0.3333, 1.0, 0.1546], ["Ga", 0.1667, 0.1667, 0.1546], ["Ga", 0.3333, 0.5, 0.1546], ["Ga", 0.5, 0.8333, 0.1546], ["Ga", 0.5, 0.3333, 0.1546], ["Ga", 0.6667, 0.6667, 0.1546], ["Ga", 0.8333, 1.0, 0.1546], ["Ga", 0.6667, 0.1667, 0.1546], ["Ga", 0.8333, 0.5, 0.1546], ["Ga", 0.0, 0.8333, 0.1546], ["Ga", 1.0, 0.3333, 0.1546], ["N", 0.0, 0.5, 0.1673], ["N", 0.1667, 0.8333, 0.1673], ["N", 0.0, 0.0, 0.1673], ["N", 0.1667, 0.3333, 0.1673], ["N", 0.3333, 0.6667, 0.1673], ["N", 0.3333, 0.1667, 0.1673], ["N", 0.5, 0.5, 0.1673], ["N", 0.6667, 0.8333, 0.1673], ["N", 0.5, 0.0, 0.1673], ["N", 0.6667, 0.3333, 0.1673], ["N", 0.8333, 0.6667, 0.1673], ["N", 0.8333, 0.1667, 0.1673], ["Ga", 0.0, 0.5, 0.2062], ["Ga", 0.1667, 0.8333, 0.2062], ["Ga", 0.0, 0.0, 0.2062], ["Ga", 0.1667, 0.3333, 0.2062], ["Ga", 0.3333, 0.6667, 0.2062], ["Ga", 0.3333, 0.1667, 0.2062], ["Ga", 0.5, 0.5, 0.2062], ["Ga", 0.6667, 0.8333, 0.2062], ["Ga", 0.5, 0.0, 0.2062], ["Ga", 0.6667, 0.3333, 0.2062], ["Ga", 0.8333, 0.6667, 0.2062], ["Ga", 0.8333, 0.1667, 0.2062], ["N", 0.1667, 0.6667, 0.2189], ["N", 0.3333, 1.0, 0.2189], ["N", 0.1667, 0.1667, 0.2189], ["N", 0.3333, 0.5, 0.2189], ["N", 0.5, 0.8333, 0.2189], ["N", 0.5, 0.3333, 0.2189], ["N", 0.6667, 0.6667, 0.2189], ["N", 0.8333, 1.0, 0.2189], ["N", 0.6667, 0.1667, 0.2189], ["N", 0.8333, 0.5, 0.2189], ["N", 0.0, 0.8333, 0.2189], ["N", 1.0, 0.3333, 0.2189], ["H", 0.3333, 1.0, 0.2391], ["H", 0.1667, 0.1667, 0.2391], ["H", 0.3333, 0.5, 0.2391], ["H", 0.5, 0.8333, 0.2391], ["H", 0.6667, 0.6667, 0.2391], ["H", 0.6667, 0.1667, 0.2391], ["H", 0.8333, 0.5, 0.2391], ["H", 0.0, 0.8333, 0.2391], ["H", 1.0, 0.3333, 0.2391], ["O", 0.6584, 0.793, 0.5942], ["O", 0.421, 0.8046, 0.6453], ["O", 0.2787, 0.6266, 0.9634], ["O", 0.0066, 0.9665, 0.965], ["O", 0.5931, 0.0267, 0.7907], ["Sr", 0.0027, 0.6713, 0.7615], ["Sr", 0.0687, 0.7343, 0.8377], ["B", 0.3061, 0.6274, 0.936], ["O", 0.2896, 0.6559, 0.5922], ["O", 0.5208, 0.9962, 0.5923], ["O", 0.7918, 0.5784, 0.7299], ["O", 0.1432, 0.3681, 0.9646], ["B", 0.2914, 0.1381, 0.9359], ["Sr", 0.6004, 0.9286, 0.9268], ["O", 0.1658, 0.5222, 0.9277], ["O", 0.7971, 0.1657, 0.964], ["O", 0.1633, 0.0109, 0.9305], ["B", 0.4899, 0.8455, 0.6701], ["O", 0.9567, 0.3521, 0.9064], ["O", 0.1395, 0.9107, 0.6499], ["O", 0.1387, 0.1982, 0.6797], ["O", 0.6231, 0.7049, 0.7747], ["Sr", 0.8854, 0.3459, 0.6263], ["O", 0.0168, 0.4979, 0.9653], ["Sr", 0.2283, 0.8923, 0.6922], ["O", 0.6305, 0.8997, 0.6715], ["O", 0.364, 0.2146, 0.9153], ["O", 0.7913, 0.6214, 0.9659], ["Sr", 0.294, 0.464, 0.8316], ["O", 0.1609, 0.3331, 0.9013], ["B", 0.4989, 0.9283, 0.7774], ["B", 0.6584, 0.5497, 0.9542], ["B", 0.1254, 0.5564, 0.7259], ["O", 0.4174, 0.6837, 0.9218], ["B", 0.6674, 0.2399, 0.8535], ["O", 0.3796, 0.5083, 0.7836], ["O", 0.4049, 0.8204, 0.6916], ["B", 0.0738, 0.5037, 0.8124], ["Sr", 0.3285, 0.1942, 0.8689], ["O", 0.2417, 0.4115, 0.6548], ["Sr", 0.8218, 0.7936, 0.9236], ["O", 0.9863, 0.5435, 0.8009], ["B", 0.6737, 0.5639, 0.7245], ["Sr", 0.8308, 0.2139, 0.8012], ["B", 0.0539, 0.1155, 0.8225], ["O", 0.6122, 0.3036, 0.6884], ["B", 0.7157, 0.7137, 0.6048], ["O", 0.664, 0.5313, 0.928], ["O", 0.141, 0.1946, 0.8424], ["Sr", 0.4271, 0.4572, 0.9167], ["B", 0.5535, 0.575, 0.8599], ["O", 0.7687, 0.95, 0.7264], ["Sr", 0.5517, 0.353, 0.6174], ["O", 0.5304, 0.5066, 0.9656], ["B", 0.833, 0.0381, 0.7444], ["Sr", 0.6571, 0.9829, 0.6247], ["O", 0.4396, 0.4509, 0.8678], ["B", 0.1645, 0.6552, 0.5934], ["O", 0.0141, 0.4623, 0.7408], ["O", 0.3357, 0.1539, 0.5966], ["O", 0.6682, 0.6358, 0.8781], ["O", 0.016, 0.3253, 0.6765], ["B", 0.0931, 0.3982, 0.9091], ["Sr", 0.9519, 0.7145, 0.6306], ["O", 0.0032, 0.842, 0.7969], ["O", 0.9655, 0.5442, 0.6554], ["Sr", 0.8612, 0.4906, 0.9274], ["B", 0.3749, 0.9419, 0.8747], ["O", 0.6912, 0.8395, 0.9602], ["B", 0.5683, 0.2231, 0.6659], ["O", 0.3174, 0.1766, 0.9621], ["O", 0.4309, 0.1788, 0.6567], ["O", 0.075, 0.3842, 0.8037], ["O", 0.5631, 0.2517, 0.8578], ["Sr", 0.1509, 0.357, 0.7594], ["B", 0.6765, 0.1768, 0.9635], ["O", 0.5479, 0.0543, 0.9638], ["O", 0.924, 0.092, 0.633], ["Sr", 0.1804, 0.1307, 0.635], ["O", 0.0401, 0.53, 0.5927], ["B", 0.1329, 0.3131, 0.6708], ["O", 0.684, 0.6624, 0.6297], ["O", 0.6882, 0.3063, 0.9645], ["O", 0.4731, 0.9513, 0.8883], ["O", 0.7258, 0.3524, 0.5928], ["O", 0.1599, 0.5787, 0.8331], ["Sr", 0.3797, 0.2843, 0.7016], ["B", 0.2252, 0.0904, 0.7434], ["Sr", 0.934, 0.1676, 0.8717], ["O", 0.1596, 0.7788, 0.593], ["O", 0.2767, 0.9388, 0.861], ["O", 0.6562, 0.1971, 0.6502], ["O", 0.8155, 0.6986, 0.5908], ["B", 0.8038, 0.6584, 0.8713], ["O", 0.136, 0.9772, 0.7608], ["B", 0.109, 0.9418, 0.9546], ["O", 0.7738, 0.2295, 0.848], ["Sr", 0.4321, 0.6045, 0.6243], ["Sr", 0.194, 0.5946, 0.6718], ["O", 0.1065, 0.6579, 0.713], ["Sr", 0.8744, 0.0623, 0.6812], ["Sr", 0.7699, 0.8022, 0.8165], ["O", 0.8623, 0.151, 0.5929], ["O", 0.146, 0.8515, 0.9644], ["O", 0.0068, 0.0401, 0.5936], ["B", 0.9324, 0.0929, 0.6059], ["O", 0.4105, 0.8293, 0.7633], ["O", 0.1139, 0.0933, 0.7995], ["Sr", 0.4913, 0.7399, 0.7269], ["O", 0.8393, 0.6804, 0.8453], ["O", 0.8314, 0.0017, 0.9064], ["B", 0.5031, 0.6055, 0.7803], ["O", 0.8926, 0.667, 0.891], ["Sr", 0.3479, 0.9673, 0.6223], ["B", 0.082, 0.971, 0.7862], ["Sr", 0.985, 0.1477, 0.9392], ["O", 0.4652, 0.4754, 0.5922], ["O", 0.2424, 0.2191, 0.7448], ["O", 0.5555, 0.5468, 0.7184], ["O", 0.9119, 0.0608, 0.8242], ["O", 0.2878, 0.0574, 0.7237], ["O", 0.5511, 0.6377, 0.837], ["B", 0.1307, 0.4859, 0.9581], ["O", 0.243, 0.546, 0.7219], ["Sr", 0.8625, 0.4328, 0.6972], ["O", 0.9007, 0.133, 0.761]]}, "structure_after_r2scan": {"lattice_angstrom": [[9.567, 5.524, 0.0], [-9.567, 5.524, 0.0], [0.0, 0.0, 50.386]], "sites_fractional": [["Ga", 0.9977, 0.5006, 0.5561], ["Ga", 0.1675, 0.8317, 0.5564], ["Ga", 0.0, 0.0036, 0.5576], ["Ga", 0.1681, 0.3339, 0.5504], ["Ga", 0.3328, 0.6676, 0.5555], ["Ga", 0.3381, 0.166, 0.5607], ["Ga", 0.4973, 0.4943, 0.5576], ["Ga", 0.6636, 0.8258, 0.5567], ["Ga", 0.5032, 0.0003, 0.5579], ["Ga", 0.6752, 0.334, 0.5584], ["Ga", 0.8293, 0.6683, 0.5559], ["Ga", 0.8307, 0.1609, 0.5567], ["N", 0.1656, 0.6656, 0.5427], ["N", 0.3332, 0.9988, 0.545], ["N", 0.1702, 0.167, 0.5447], ["N", 0.3331, 0.5013, 0.5434], ["N", 0.5005, 0.8307, 0.5441], ["N", 0.503, 0.3294, 0.5452], ["N", 0.6612, 0.6611, 0.543], ["N", 0.831, 0.9948, 0.5442], ["N", 0.6703, 0.1665, 0.5439], ["N", 0.8366, 0.5055, 0.5438], ["N", 0.0021, 0.8374, 0.5453], ["N", 0.9981, 0.3321, 0.5445], ["Ga", 0.1666, 0.6669, 0.5047], ["Ga", 0.3339, 0.0004, 0.5062], ["Ga", 0.168, 0.1647, 0.5052], ["Ga", 0.3355, 0.5021, 0.5045], ["Ga", 0.5007, 0.8339, 0.5055], ["Ga", 0.5006, 0.3322, 0.5065], ["Ga", 0.6656, 0.6658, 0.5051], ["Ga", 0.8326, 0.9988, 0.5055], ["Ga", 0.6665, 0.1668, 0.5056], ["Ga", 0.8328, 0.5004, 0.5054], ["Ga", 0.0005, 0.8338, 0.5058], ["Ga", 0.998, 0.3332, 0.5048], ["N", 0.0, 0.5, 0.4926], ["N", 0.1667, 0.8333, 0.4926], ["N", 0.0, 0.0, 0.4926], ["N", 0.1667, 0.3333, 0.4926], ["N", 0.3333, 0.6667, 0.4926], ["N", 0.3333, 0.1667, 0.4926], ["N", 0.5, 0.5, 0.4926], ["N", 0.6667, 0.8333, 0.4926], ["N", 0.5, 0.0, 0.4926], ["N", 0.6667, 0.3333, 0.4926], ["N", 0.8333, 0.6667, 0.4926], ["N", 0.8333, 0.1667, 0.4926], ["Ga", 0.0, 0.5, 0.4538], ["Ga", 0.1667, 0.8333, 0.4538], ["Ga", 0.0, 0.0, 0.4538], ["Ga", 0.1667, 0.3333, 0.4538], ["Ga", 0.3333, 0.6667, 0.4538], ["Ga", 0.3333, 0.1667, 0.4538], ["Ga", 0.5, 0.5, 0.4538], ["Ga", 0.6667, 0.8333, 0.4538], ["Ga", 0.5, 0.0, 0.4538], ["Ga", 0.6667, 0.3333, 0.4538], ["Ga", 0.8333, 0.6667, 0.4538], ["Ga", 0.8333, 0.1667, 0.4538], ["N", 0.1667, 0.6667, 0.4411], ["N", 0.3333, 1.0, 0.4411], ["N", 0.1667, 0.1667, 0.4411], ["N", 0.3333, 0.5, 0.4411], ["N", 0.5, 0.8333, 0.4411], ["N", 0.5, 0.3333, 0.4411], ["N", 0.6667, 0.6667, 0.4411], ["N", 0.8333, 1.0, 0.4411], ["N", 0.6667, 0.1667, 0.4411], ["N", 0.8333, 0.5, 0.4411], ["N", 0.0, 0.8333, 0.4411], ["N", 1.0, 0.3333, 0.4411], ["Ga", 0.1667, 0.6667, 0.4022], ["Ga", 0.3333, 1.0, 0.4022], ["Ga", 0.1667, 0.1667, 0.4022], ["Ga", 0.3333, 0.5, 0.4022], ["Ga", 0.5, 0.8333, 0.4022], ["Ga", 0.5, 0.3333, 0.4022], ["Ga", 0.6667, 0.6667, 0.4022], ["Ga", 0.8333, 1.0, 0.4022], ["Ga", 0.6667, 0.1667, 0.4022], ["Ga", 0.8333, 0.5, 0.4022], ["Ga", 0.0, 0.8333, 0.4022], ["Ga", 1.0, 0.3333, 0.4022], ["N", 0.0, 0.5, 0.3895], ["N", 0.1667, 0.8333, 0.3895], ["N", 0.0, 0.0, 0.3895], ["N", 0.1667, 0.3333, 0.3895], ["N", 0.3333, 0.6667, 0.3895], ["N", 0.3333, 0.1667, 0.3895], ["N", 0.5, 0.5, 0.3895], ["N", 0.6667, 0.8333, 0.3895], ["N", 0.5, 0.0, 0.3895], ["N", 0.6667, 0.3333, 0.3895], ["N", 0.8333, 0.6667, 0.3895], ["N", 0.8333, 0.1667, 0.3895], ["Ga", 0.0, 0.5, 0.3507], ["Ga", 0.1667, 0.8333, 0.3507], ["Ga", 0.0, 0.0, 0.3507], ["Ga", 0.1667, 0.3333, 0.3507], ["Ga", 0.3333, 0.6667, 0.3507], ["Ga", 0.3333, 0.1667, 0.3507], ["Ga", 0.5, 0.5, 0.3507], ["Ga", 0.6667, 0.8333, 0.3507], ["Ga", 0.5, 0.0, 0.3507], ["Ga", 0.6667, 0.3333, 0.3507], ["Ga", 0.8333, 0.6667, 0.3507], ["Ga", 0.8333, 0.1667, 0.3507], ["N", 0.1667, 0.6667, 0.338], ["N", 0.3333, 1.0, 0.338], ["N", 0.1667, 0.1667, 0.338], ["N", 0.3333, 0.5, 0.338], ["N", 0.5, 0.8333, 0.338], ["N", 0.5, 0.3333, 0.338], ["N", 0.6667, 0.6667, 0.338], ["N", 0.8333, 1.0, 0.338], ["N", 0.6667, 0.1667, 0.338], ["N", 0.8333, 0.5, 0.338], ["N", 0.0, 0.8333, 0.338], ["N", 1.0, 0.3333, 0.338], ["H", 0.3333, 1.0, 0.3177], ["H", 0.1667, 0.1667, 0.3177], ["H", 0.3333, 0.5, 0.3177], ["H", 0.5, 0.8333, 0.3177], ["H", 0.6667, 0.6667, 0.3177], ["H", 0.6667, 0.1667, 0.3177], ["H", 0.8333, 0.5, 0.3177], ["H", 0.0, 0.8333, 0.3177], ["H", 1.0, 0.3333, 0.3177], ["Ga", 0.997, 0.4999, 0.0014], ["Ga", 0.1631, 0.8334, 0.0002], ["Ga", 0.9981, 0.9945, 0.0013], ["Ga", 0.1651, 0.3379, 0.0005], ["Ga", 0.3334, 0.6685, 0.0006], ["Ga", 0.3332, 0.1692, 0.9979], ["Ga", 0.5042, 0.5034, 0.0011], ["Ga", 0.6693, 0.8339, 0.9953], ["Ga", 0.502, 0.0051, 0.9997], ["Ga", 0.6675, 0.3349, 0.0008], ["Ga", 0.8281, 0.6653, 0.0013], ["Ga", 0.8318, 0.1671, 0.0015], ["N", 0.1672, 0.6692, 0.0128], ["N", 0.333, 0.0022, 0.0116], ["N", 0.1657, 0.169, 0.0116], ["N", 0.335, 0.5022, 0.0125], ["N", 0.5011, 0.8357, 0.0107], ["N", 0.4991, 0.3322, 0.0125], ["N", 0.6662, 0.6719, 0.0135], ["N", 0.8336, 0.0003, 0.0119], ["N", 0.6664, 0.1678, 0.0144], ["N", 0.8326, 0.5003, 0.0135], ["N", 0.9966, 0.8291, 0.0138], ["N", 0.9978, 0.3334, 0.0137], ["Ga", 0.1669, 0.6675, 0.0515], ["Ga", 0.3338, 0.0008, 0.0508], ["Ga", 0.167, 0.1672, 0.051], ["Ga", 0.3339, 0.5003, 0.0515], ["Ga", 0.5014, 0.8341, 0.0504], ["Ga", 0.4997, 0.3326, 0.0512], ["Ga", 0.6669, 0.6684, 0.0515], ["Ga", 0.8325, 0.9991, 0.051], ["Ga", 0.6666, 0.1669, 0.0522], ["Ga", 0.8331, 0.5, 0.0519], ["Ga", 0.9993, 0.8323, 0.052], ["Ga", 0.9994, 0.333, 0.052], ["N", 0.0, 0.5, 0.0642], ["N", 0.1667, 0.8333, 0.0642], ["N", 0.0, 0.0, 0.0642], ["N", 0.1667, 0.3333, 0.0642], ["N", 0.3333, 0.6667, 0.0642], ["N", 0.3333, 0.1667, 0.0642], ["N", 0.5, 0.5, 0.0642], ["N", 0.6667, 0.8333, 0.0642], ["N", 0.5, 0.0, 0.0642], ["N", 0.6667, 0.3333, 0.0642], ["N", 0.8333, 0.6667, 0.0642], ["N", 0.8333, 0.1667, 0.0642], ["Ga", 0.0, 0.5, 0.1031], ["Ga", 0.1667, 0.8333, 0.1031], ["Ga", 0.0, 0.0, 0.1031], ["Ga", 0.1667, 0.3333, 0.1031], ["Ga", 0.3333, 0.6667, 0.1031], ["Ga", 0.3333, 0.1667, 0.1031], ["Ga", 0.5, 0.5, 0.1031], ["Ga", 0.6667, 0.8333, 0.1031], ["Ga", 0.5, 0.0, 0.1031], ["Ga", 0.6667, 0.3333, 0.1031], ["Ga", 0.8333, 0.6667, 0.1031], ["Ga", 0.8333, 0.1667, 0.1031], ["N", 0.1667, 0.6667, 0.1158], ["N", 0.3333, 1.0, 0.1158], ["N", 0.1667, 0.1667, 0.1158], ["N", 0.3333, 0.5, 0.1158], ["N", 0.5, 0.8333, 0.1158], ["N", 0.5, 0.3333, 0.1158], ["N", 0.6667, 0.6667, 0.1158], ["N", 0.8333, 1.0, 0.1158], ["N", 0.6667, 0.1667, 0.1158], ["N", 0.8333, 0.5, 0.1158], ["N", 0.0, 0.8333, 0.1158], ["N", 1.0, 0.3333, 0.1158], ["Ga", 0.1667, 0.6667, 0.1546], ["Ga", 0.3333, 1.0, 0.1546], ["Ga", 0.1667, 0.1667, 0.1546], ["Ga", 0.3333, 0.5, 0.1546], ["Ga", 0.5, 0.8333, 0.1546], ["Ga", 0.5, 0.3333, 0.1546], ["Ga", 0.6667, 0.6667, 0.1546], ["Ga", 0.8333, 1.0, 0.1546], ["Ga", 0.6667, 0.1667, 0.1546], ["Ga", 0.8333, 0.5, 0.1546], ["Ga", 0.0, 0.8333, 0.1546], ["Ga", 1.0, 0.3333, 0.1546], ["N", 0.0, 0.5, 0.1673], ["N", 0.1667, 0.8333, 0.1673], ["N", 0.0, 0.0, 0.1673], ["N", 0.1667, 0.3333, 0.1673], ["N", 0.3333, 0.6667, 0.1673], ["N", 0.3333, 0.1667, 0.1673], ["N", 0.5, 0.5, 0.1673], ["N", 0.6667, 0.8333, 0.1673], ["N", 0.5, 0.0, 0.1673], ["N", 0.6667, 0.3333, 0.1673], ["N", 0.8333, 0.6667, 0.1673], ["N", 0.8333, 0.1667, 0.1673], ["Ga", 0.0, 0.5, 0.2062], ["Ga", 0.1667, 0.8333, 0.2062], ["Ga", 0.0, 0.0, 0.2062], ["Ga", 0.1667, 0.3333, 0.2062], ["Ga", 0.3333, 0.6667, 0.2062], ["Ga", 0.3333, 0.1667, 0.2062], ["Ga", 0.5, 0.5, 0.2062], ["Ga", 0.6667, 0.8333, 0.2062], ["Ga", 0.5, 0.0, 0.2062], ["Ga", 0.6667, 0.3333, 0.2062], ["Ga", 0.8333, 0.6667, 0.2062], ["Ga", 0.8333, 0.1667, 0.2062], ["N", 0.1667, 0.6667, 0.2189], ["N", 0.3333, 1.0, 0.2189], ["N", 0.1667, 0.1667, 0.2189], ["N", 0.3333, 0.5, 0.2189], ["N", 0.5, 0.8333, 0.2189], ["N", 0.5, 0.3333, 0.2189], ["N", 0.6667, 0.6667, 0.2189], ["N", 0.8333, 1.0, 0.2189], ["N", 0.6667, 0.1667, 0.2189], ["N", 0.8333, 0.5, 0.2189], ["N", 0.0, 0.8333, 0.2189], ["N", 1.0, 0.3333, 0.2189], ["H", 0.3333, 1.0, 0.2391], ["H", 0.1667, 0.1667, 0.2391], ["H", 0.3333, 0.5, 0.2391], ["H", 0.5, 0.8333, 0.2391], ["H", 0.6667, 0.6667, 0.2391], ["H", 0.6667, 0.1667, 0.2391], ["H", 0.8333, 0.5, 0.2391], ["H", 0.0, 0.8333, 0.2391], ["H", 1.0, 0.3333, 0.2391], ["O", 0.6599, 0.7982, 0.5937], ["O", 0.4223, 0.8082, 0.6456], ["O", 0.2828, 0.6318, 0.9635], ["O", 0.0082, 0.9695, 0.9647], ["O", 0.6277, 0.9822, 0.7996], ["Sr", 0.9847, 0.6927, 0.7624], ["Sr", 0.0584, 0.7542, 0.8392], ["B", 0.31, 0.6347, 0.9361], ["O", 0.2891, 0.6568, 0.5922], ["O", 0.5175, 0.9953, 0.5926], ["O", 0.7802, 0.5915, 0.7291], ["O", 0.1477, 0.3736, 0.9647], ["B", 0.2957, 0.1436, 0.9357], ["Sr", 0.6001, 0.9382, 0.9259], ["O", 0.1708, 0.5281, 0.9278], ["O", 0.8009, 0.1692, 0.9642], ["O", 0.1677, 0.0163, 0.9306], ["B", 0.4887, 0.8564, 0.6704], ["O", 0.9615, 0.3609, 0.9066], ["O", 0.1403, 0.9175, 0.6503], ["O", 0.1357, 0.2082, 0.6789], ["O", 0.6225, 0.6946, 0.7749], ["Sr", 0.88, 0.35, 0.6273], ["O", 0.0208, 0.503, 0.9652], ["Sr", 0.2332, 0.9181, 0.6936], ["O", 0.6296, 0.9116, 0.6727], ["O", 0.3681, 0.2206, 0.9151], ["O", 0.7952, 0.6266, 0.9655], ["Sr", 0.2886, 0.4878, 0.8336], ["O", 0.1627, 0.3357, 0.9024], ["B", 0.5272, 0.91, 0.7841], ["B", 0.6621, 0.5505, 0.9539], ["B", 0.1198, 0.5843, 0.7267], ["O", 0.4203, 0.693, 0.9216], ["B", 0.6508, 0.2435, 0.8514], ["O", 0.3755, 0.5102, 0.7856], ["O", 0.4022, 0.8387, 0.6913], ["B", 0.0682, 0.5278, 0.8136], ["Sr", 0.322, 0.2079, 0.8683], ["O", 0.2413, 0.4275, 0.656], ["Sr", 0.8142, 0.7973, 0.9233], ["O", 0.9871, 0.5739, 0.8015], ["B", 0.6627, 0.5776, 0.7239], ["Sr", 0.8288, 0.2297, 0.8033], ["B", 0.0547, 0.1407, 0.8226], ["O", 0.6065, 0.3118, 0.6887], ["B", 0.7136, 0.7175, 0.605], ["O", 0.6669, 0.5301, 0.9278], ["O", 0.1417, 0.2189, 0.8426], ["Sr", 0.4305, 0.4634, 0.9175], ["B", 0.5484, 0.595, 0.8616], ["O", 0.7665, 0.9657, 0.7282], ["Sr", 0.549, 0.3534, 0.6176], ["O", 0.5344, 0.5077, 0.9655], ["B", 0.8257, 0.0625, 0.745], ["Sr", 0.656, 0.9815, 0.6247], ["O", 0.4383, 0.466, 0.8686], ["B", 0.1638, 0.656, 0.5936], ["O", 0.0079, 0.4905, 0.7416], ["O", 0.3347, 0.1558, 0.5965], ["O", 0.6644, 0.6529, 0.8798], ["O", 0.0121, 0.3349, 0.6765], ["B", 0.0971, 0.404, 0.9094], ["Sr", 0.9489, 0.7239, 0.6316], ["O", 0.9936, 0.8689, 0.7977], ["O", 0.9574, 0.5502, 0.6556], ["Sr", 0.8712, 0.5042, 0.9268], ["B", 0.3774, 0.9593, 0.8746], ["O", 0.6842, 0.8399, 0.9601], ["B", 0.5587, 0.2312, 0.6663], ["O", 0.322, 0.1817, 0.962], ["O", 0.4203, 0.1888, 0.6578], ["O", 0.0689, 0.4081, 0.8047], ["O", 0.539, 0.2445, 0.8503], ["Sr", 0.1449, 0.3835, 0.7601], ["B", 0.6808, 0.1814, 0.9636], ["O", 0.5517, 0.0593, 0.964], ["O", 0.9221, 0.0958, 0.6333], ["Sr", 0.1791, 0.136, 0.6353], ["O", 0.0397, 0.5303, 0.5929], ["B", 0.1299, 0.3246, 0.6708], ["O", 0.683, 0.674, 0.6303], ["O", 0.6933, 0.3112, 0.9647], ["O", 0.4819, 0.9721, 0.8867], ["O", 0.7227, 0.3521, 0.5928], ["O", 0.1488, 0.5971, 0.8353], ["Sr", 0.3734, 0.3007, 0.7016], ["B", 0.2119, 0.1099, 0.7431], ["Sr", 0.9277, 0.1767, 0.872], ["O", 0.1593, 0.7801, 0.5934], ["O", 0.2733, 0.9531, 0.8626], ["O", 0.6414, 0.2027, 0.6495], ["O", 0.8093, 0.6939, 0.5913], ["B", 0.7976, 0.6752, 0.871], ["O", 0.122, 0.9969, 0.7606], ["B", 0.1119, 0.946, 0.9544], ["O", 0.7658, 0.2445, 0.8501], ["Sr", 0.4271, 0.6051, 0.6252], ["Sr", 0.1874, 0.609, 0.6725], ["O", 0.1006, 0.6831, 0.7128], ["Sr", 0.8751, 0.0733, 0.6824], ["Sr", 0.755, 0.8279, 0.817], ["O", 0.8607, 0.1541, 0.593], ["O", 0.1493, 0.856, 0.9642], ["O", 0.0046, 0.0425, 0.5939], ["B", 0.9305, 0.0961, 0.6062], ["O", 0.4336, 0.8391, 0.7675], ["O", 0.1118, 0.1211, 0.7989], ["Sr", 0.4891, 0.7581, 0.7267], ["O", 0.8259, 0.6988, 0.8449], ["O", 0.8313, 0.0103, 0.9068], ["B", 0.5006, 0.6007, 0.7812], ["O", 0.8916, 0.6814, 0.8895], ["Sr", 0.3489, 0.9728, 0.6234], ["B", 0.0731, 0.9953, 0.7862], ["Sr", 0.9901, 0.1539, 0.9389], ["O", 0.4648, 0.4796, 0.5925], ["O", 0.2146, 0.2327, 0.7421], ["O", 0.5449, 0.5614, 0.7175], ["O", 0.9129, 0.0848, 0.8249], ["O", 0.2892, 0.0821, 0.7258], ["O", 0.5426, 0.6638, 0.84], ["B", 0.1355, 0.4916, 0.9581], ["O", 0.2385, 0.5744, 0.7233], ["Sr", 0.856, 0.4486, 0.6979], ["O", 0.8858, 0.1664, 0.76]]}, "definitions": "The barrier for holes is the channel's valence edge less the insulator's, and that for electrons is the insulator's conduction edge less the channel's. By our own rule, the glass's valence edge passes over one filled level for every 20 anions, which in oxides usually puts it 0.2 to 0.7 eV under the highest, and with nitrogen can put it further. Its conduction edge passes over up to as many empty levels that are spread over fewer than ten atoms.", "run_times": ["r²SCAN and HSE06 on the channel's crystal (4 atoms): 11 s on 16 vCPUs (Intel Xeon).", "melt, quench and vibrations of the glass with PET-MAD, 6 runs (117 atoms): 2,378 to 2,568 s each on 4 vCPUs (AMD EPYC).", "r²SCAN relaxation of the glass in the DFT code, 6 runs (117 atoms): 240 to 799 s each on 16 vCPUs (AMD EPYC, Intel Xeon).", "levels of the glass in the DFT code, once with HSE06 and twice with dielectric-dependent PBE0, 6 runs (117 atoms): 255 to 711 s each on 16 vCPUs (AMD EPYC, Intel Xeon).", "melt and quench of the insulator on the channel with PET-MAD, 10 runs (294 atoms): 847 to 1,697 s each on 16 vCPUs (AMD EPYC, Intel Xeon).", "r²SCAN relaxation of the stack in the DFT code, 10 runs (384 atoms): 709 to 1,377 s each on 16 vCPUs (Intel Xeon)."]}